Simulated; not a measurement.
{"formula": "ZrTa4Nb", "space_group": "P-3m1", "property": "relaxed structure and formation energy", "method": {"name": "r²SCAN", "program": "dft", "known_error": "On alloys and other crystals with few anions or none in our tests, it missed measured formation enthalpies by 0.05 eV per atom and volumes by 1.5% on average. Its competing phases and elements may have used any of our builds. Put on one zero, their energies agreed within 0.13 meV per atom in nine of ten, but about one magnetic run in fifty ended in another state."}, "notes": ["A learned potential took the relaxation's first steps, and DFT finished it. No distortion of lower symmetry was looked for, except any that an order of spins or orbitals brings, so the crystal may be unstable against one.", "The values with spin–orbit coupling rest on a further run, with no atom moved. All the others leave it out.", "The hull is built from a list of measured and predicted phases of these elements, in the same method. Most of those were relaxed by a learned potential and then loosely by DFT, which in a few left the potential's cell as it was.", "In our tests the cohesive energies of 22 transition metals missed by 0.4 eV per atom on average, and a compound carries its elements' errors in proportion.", "The states at the Fermi level are averaged over about 0.1 eV.", "A label such as Ta1 counts that element's sites, in the structure's order.", "The formation energy is relative to ω-Zr (lower in r²SCAN than its usual form), bcc Ta and bcc Nb.", "Our list of phases has no other structure of this formula, so none was compared."], "structure": {"cell": {"a": 4.733, "c": 5.778}, "sites": [["Zr", "1a", 0, 0, 0], ["Ta", "2d", "1/3", "2/3", 0.1642], ["Ta", "2d", "1/3", "2/3", 0.6606], ["Nb", "1b", 0, 0, 0.5]], "relaxed_in": "r²SCAN", "before_relaxation": {"source": "a calculated one from the Alexandria database", "space_group": "P-3m1", "cell": {"a": 4.744, "c": 5.819}, "sites": [["Zr", "1a", 0, 0, 0], ["Ta", "2d", "1/3", "2/3", 0.165], ["Ta", "2d", "1/3", "2/3", 0.6601], ["Nb", "1b", 0, 0, 0.5]]}}, "values": {"formation_energy_eV_per_atom": 0.091, "energy_above_hull_meV_per_atom": 98, "cohesive_energy_eV_per_atom": 7.23, "band_gap_eV": 0.0, "states_at_fermi_level_per_eV_per_atom": 1.41, "unenhanced_sommerfeld_coefficient_mJ_per_K2_per_mol_of_atoms": 3.31, "density_g_per_cm3": 13.45, "volume_Å3_per_atom": 18.68, "magnetic_order": "none", "formation_energy_with_spin_orbit_eV_per_atom": 0.088, "band_gap_with_spin_orbit_eV": 0.0, "states_at_fermi_level_with_spin_orbit_per_eV_per_atom": 1.43, "dimensions_of_bonding": 3, "is_polar": false, "nearest_neighbours_Å": {"Ta–Ta": 2.87, "Ta–Nb": 2.89, "Zr–Nb": 2.89}, "neighbours": {"Zr": "2 Nb at 2.89 Å and 12 Ta (6 at 2.89 and 6 at 3.36 Å)", "Ta1": "8 Ta (1 at 2.87, 4 at 2.91 and 3 at 3.33 Å), 3 Zr at 2.89 Å and 3 Nb at 3.35 Å", "Ta2": "8 Ta (1 at 2.87, 4 at 2.91 and 3 at 3.30 Å), 3 Nb at 2.89 Å and 3 Zr at 3.36 Å", "Nb": "12 Ta (6 at 2.89 and 6 at 3.35 Å) and 2 Zr at 2.89 Å"}, "lowest_mixture_of_other_formulas": [{"formula": "Ta", "space_group": "P-42_1m", "share_of_atoms": 0.556, "formation_energy_eV_per_atom": -0.01, "lies_below_the_elements_reference": true, "structure_is_from": "the Materials Project"}, {"formula": "Ta2Nb3", "space_group": "C2/m", "share_of_atoms": 0.278, "formation_energy_eV_per_atom": -0.005, "structure_is_by_analogy": true}, {"formula": "Zr", "share_of_atoms": 0.167}], "energy_above_that_mixture_meV_per_atom": 98}, "notes_on_the_results": {"notes": ["No lower state came from starting with parallel or opposed spins."]}, "run_times": {"relaxation_and_ground_state": ["The learned potential PET-MAD, first guess at the structure, which DFT may not use (6 atoms): 11 s on 4 vCPUs (AMD EPYC).", "r²SCAN single point, 13 runs (6 atoms): from 6 s (288 k-points, light settings) to 15 s (288 k-points, spin-polarised, light settings) on 4 vCPUs (AMD EPYC), summing to 2.2 min.", "r²SCAN relaxation (6 atoms, 448 k-points, 6 steps): 15 s on 4 vCPUs (AMD EPYC).", "r²SCAN single point with band energies (6 atoms, 525 k-points, bands at 231 k-points): 11 s on 4 vCPUs (AMD EPYC).", "r²SCAN single point with density of states (6 atoms, 144 k-points, 1,152-point k-mesh for the density of states): 9 s on 4 vCPUs (AMD EPYC).", "r²SCAN+SOC single point with density of states (6 atoms, 144 k-points, 1,152-point k-mesh for the density of states): 13 s on 16 vCPUs (AMD EPYC).", "Together these used 15 vCPU-minutes."]}}